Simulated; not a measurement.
{"formula": "Pd2AuGa", "space_group": "P4/mmm", "property": "Bader charges", "method": {"name": "r²SCAN, with Bader's analysis of the density", "program": "our DFT code", "known_error": "In our tests on over 100 crystals, our DFT code's and VASP's mean charges of an element differed by 0.01 e in the median, and by about 0.3 e at most, in perchlorates, where our DFT code's match a calculation with all the electrons."}, "notes": ["A Bader charge is not an oxidation state: in a salt it's usually smaller, and in an alloy it also counts how the atoms share the space.", "Our own script averages the atoms' charges, and gives any maximum of the density on a bond between two like atoms of a non-metal or metalloid to those atoms.", "Electrons between the atoms, as in an electride, count as an atom's unless the density has a maximum there.", "The values leave out spin–orbit coupling."], "structure": {"cell": {"a": 4.019, "c": 3.799}, "sites": [["Pd", "2e", 0, 0.5, 0.5], ["Au", "1a", 0, 0, 0], ["Ga", "1c", 0.5, 0.5, 0]], "relaxed_in": "r²SCAN", "starting_structure": "a calculated one from the Alexandria database"}, "values": {"mean_charges_e": {"Pd": -0.18, "Au": -0.36, "Ga": 0.73}, "mean_basin_volumes_Å3": {"Pd": 15.7, "Au": 17.8, "Ga": 12.1}}, "ground_state": {"method": "r²SCAN", "program": "our DFT code", "energy_above_hull_meV_per_atom": 50, "magnetic_order": "none"}, "run_times": {"this_property": ["Our DFT code, r²SCAN single point with Bader charges (4 atoms, 3,528 k-points): 13 s on 4 vCPUs (AMD EPYC)."]}}